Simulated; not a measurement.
{"formula": "CaIn2Sb2", "space_group": "P6_3/mmc", "property": "Bader charges", "method": {"name": "r²SCAN+rVV10, with Bader's analysis of the density", "program": "our DFT code", "known_error": "In our tests on over 100 crystals, our DFT code's and VASP's mean charges of an element differed by 0.01 e in the median, and by about 0.3 e at most, in perchlorates, where our DFT code's match a calculation with all the electrons."}, "notes": ["A Bader charge is not an oxidation state: in a salt it's usually smaller, and in an alloy it also counts how the atoms share the space.", "Our own script averages the atoms' charges, and gives any maximum of the density on a bond between two like atoms of a non-metal or metalloid to those atoms.", "Electrons between the atoms, as in an electride, count as an atom's unless the density has a maximum there.", "The values leave out spin–orbit coupling."], "values": {"mean_charges_e": {"Ca": 1.43, "In": 0.41, "Sb": -1.13}, "mean_basin_volumes_Å3": {"Ca": 15.4, "In": 29.1, "Sb": 42.5}}, "structure": {"cell": {"a": 4.46, "c": 18.406}, "sites": [["Ca", "2a", 0, 0, 0], ["In", "4f", "1/3", "2/3", 0.1743], ["Sb", "4f", "1/3", "2/3", 0.6054]], "relaxed_in": "r²SCAN+rVV10", "starting_structure": "a calculated one, made by putting other elements into a structure from the Materials Project or the Crystallography Open Database and relaxing it with the learned potential PET-OMat"}, "ground_state": {"method": "r²SCAN+rVV10", "program": "our DFT code", "energy_above_hull_meV_per_atom": 0, "magnetic_order": "none"}, "run_times": {"this_property": ["Our DFT code, r²SCAN+rVV10 single point with Bader charges (10 atoms, 363 k-points): 32 s on 4 vCPUs (AMD EPYC)."]}}